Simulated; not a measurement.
{"formula": "Bi3TaO7", "space_group": "C222_1", "property": "elastic stiffness", "method": {"name": "r²SCAN, from the stresses under small strains with the atoms relaxed, at 0 K", "program": "dft", "known_error": "In our tests of r²SCAN on semiconductors and insulators without moments, the bulk modulus was typically 6% from the measured one (167 crystals), and the shear modulus 4%, mostly too high (57)."}, "notes": ["The values leave out spin–orbit coupling.", "The remaining notes are on the crystal's structure and ground state.", "With spin–orbit coupling a gap in r²SCAN is usually too narrow, so it needn't be nearer the real one than the gap without."], "caution": "Some of these results are doubtful; see the notes after them.", "values": {"bulk_modulus_GPa": null, "shear_modulus_GPa": null, "young_modulus_GPa": null, "poisson_ratio": null, "elastically_stable": null, "elastic_constants_GPa": null, "density_g_per_cm3": 9.33}, "measured": ["Measured on Bi3TaO7 (phase not stated): density 9.327 g/cm³ (from XRD lattice parameters)."], "structure": {"cell": {"a": 7.876, "b": 10.931, "c": 7.608}, "sites": [["Bi", "4a", 0.0475, 0, 0], ["Bi", "8c", 0.2388, 0.2553, 0.7573], ["Ta", "4a", 0.5052, 0, 0], ["O", "4b", 0, 0.1354, 0.25], ["O", "4b", 0, 0.5527, 0.25], ["O", "4b", 0, 0.863, 0.25], ["O", "8c", 0.161, 0.3701, 0.0518], ["O", "8c", 0.2027, 0.3855, 0.4612]], "relaxed_in": "r²SCAN", "starting_structure": "a calculated one from the Alexandria database"}, "ground_state": {"method": "r²SCAN", "program": "dft", "energy_above_hull_meV_per_atom": 20, "magnetic_order": "none"}, "notes_on_the_results": {"notes": ["A strain of about 1% moves atoms by up to 0.38 Å, and that cell ends about 8 meV per atom below the relaxed crystal. So the crystal is unstable, or only a small barrier keeps it from a lower structure, and there are no reliable elastic constants. Atoms of the site O1, counting that element's sites in the structure's order, move furthest, one of them roughly along [1−1−2], under the strain ε₃ = +1%, ε₆ = −1.5% (x along a and y in the plane of a and b).", "A linear fit to the stresses all the same gives, in GPa, C₁₁ = 175, C₁₂ = 77.4, C₁₃ = 69.6, C₂₂ = 148, C₂₃ = 72.3, C₃₃ = 246, C₄₄ = 82.9, C₅₅ = 35.3, C₆₆ = 40.2 (atoms relaxed under strains of about 1%, x along a and y in the plane of a and b). Hill's mean of those gives a bulk modulus of 110 GPa and a shear modulus of 51.7 GPa. These numbers may be far off, and don't count as results.", "That fit includes the lower structure's stress, so its numbers aren't this crystal's.", "The remaining notes are on the crystal's structure and ground state.", "The crystal lies 20 meV per atom above another structure of this formula, one built by analogy with a form of Gd₃TaO₇, in space group P-1.", "Without spin–orbit coupling, a wide gap in r²SCAN of an oxide of Bi is typically within about 10% of the measured edge of absorption."]}, "run_times": {"this_property": ["r²SCAN relaxation in a fixed cell for the elastic constants, 6 runs (22 atoms, 60 k-points): from 54 s (8 steps) to 81 s (6 steps) on 16 vCPUs, summing to 6.8 min."]}}